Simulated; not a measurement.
{"material": "amorphous SiO₂/largely crystalline HfO₂ with an oxide layer of 50% Gd and 50% Sm, at 3.6×10¹⁴ cations/cm²", "family": "thinner and thicker dipole layers between amorphous silica and largely crystalline hafnia", "design": {"dopant": "Sm", "codopant": "Gd", "share": 50, "cations": 4}, "added_cations_1e14_per_cm2": {"Gd": 1.81, "Sm": 1.81}, "method": "Learned potentials made this structure. NEP89 quenched the two films, and PET-MAD relaxed them, and then, with every mass set to 25 u, melted the middle of the stack at 5000 K, held it at 3200 K for 4.5 ps, cooled it to 1400 K in 9 ps and then to 100 K, and relaxed it. r²SCAN in VASP at 420 eV (PAW, Γ point, dipole correction) then relaxed it for up to 12 steps, towards 0.12 eV/Å. Atoms tagged 0 stayed where the potentials put them, and those tagged 2 moved as one body. A threshold shift is the vacuum step of a blank, which is the same stack with a layer of HfO₂, less this stack's. The learned potential is poor for open 4f shells, so it melted Y in place of Gd, and only the DFT relaxation tells the two apart. There Gd is trivalent, with its 4f electrons held in the core, so their levels are left out of the gap. The learned potential is poor for open 4f shells, so it melted Y in place of Sm, and only the DFT relaxation tells the two apart. There Sm is trivalent, with its 4f electrons held in the core, so their levels are left out of the gap. Our DFT code has no PAW file of Eu, Gd or Yb with 4f in the core, so VASP calculated these cells. The undoped ones are our DFT code's. The blank's layer has as many cations as this one. What HSE06 adds to the blank is taken from a blank with eight. No cell was tested for whether bonds still join the silica to the hafnia.", "check_against_measurements": "At this dose the method failed its check. With La, Al and Y, mean shifts from the blank were 0.165 V off, where predicting no shift gives 0.166, though the three came out in the measured order. From the stack with no layer, which wasn't the check's zero, they were 0.05 V off. The measured values were interpolated or scaled from other doses, and the other elements and quantities are unchecked at this one. Measured with Gd alone, in other stacks: about −0.35 V from a cap of unknown dose, though +0.11 V without the gate's silicon overlayer (Caraveo-Frescas et al., Applied Physics Letters, 2012). No measured shift was compared for Sm.", "limits": "There is no silicon channel, gate metal or fixed charge, and the layer was put at the interface by hand. The potentials have no explicit long-range electrostatics. PET-MAD's energies favour large dipoles more than r²SCAN's do, so it probably exaggerates differences between layers. The slab's free faces can set its gap. The melt's height is fixed by an assumed volume for each oxide, which the added thickness mostly repeats.", "note": "This is one small glass. Its step scatters from glass to glass by 0.6 to 1.2 V, depending on the layer, so only the mean of many is a prediction. A state's shares are of its weight inside VASP's PAW spheres, and another division would give other shares.", "caution": "Some of these results are doubtful; see the notes after them.", "zero_of_the_shifts": "The blank only adds HfO₂ to HfO₂, which should shift nothing, yet its vacuum step lies 0.21 ± 0.05 V from that of the stack with no layer, for an unknown cause. So the zero of these shifts is unsure by about that much, and those from the blank were mostly more negative than the measured ones.", "threshold_shift_of_all_cells_V": {"mean": -0.301, "standard_error": 0.076, "cells": 128, "mean_from_the_stack_with_no_layer": -0.088}, "r2SCAN": {"vacuum_step_hafnia_less_silica_eV": 0.202, "slab_gap_eV": 3.494, "highest_filled_state_shares": {"O": 0.91, "Si": 0.0, "Hf": 0.08, "Sm": 0.01, "Gd": 0.0}, "lowest_empty_state_shares": {"O": 0.59, "Si": 0.35, "Hf": 0.01, "Sm": 0.0, "Gd": 0.06}, "threshold_shift_V": -1.903, "largest_force_left_eV_per_angstrom": 0.174, "dopants": {"Gd": {"effective_coordination_number": 4.86, "oxygen_bond_angstrom": 2.266, "share_of_its_oxygens_on_Si": 0.4, "share_of_its_oxygens_on_Hf": 0.7}, "Sm": {"effective_coordination_number": 5.81, "oxygen_bond_angstrom": 2.357, "share_of_its_oxygens_on_Si": 0.27, "share_of_its_oxygens_on_Hf": 0.91}}, "Si_O_Si_bridges": 43, "oxygens_on_one_Si": 9, "O_O_bonds": 0}, "structure_from_the_learned_potentials": {"cell_angstrom": [10.5, 10.5, 28.0], "elements": "O Si Si O O Si Si O O Si O O Si O O O O O Si O O O O O O O O O Si O O Si O O O Si Si O O O Si O O O Si O O Si O O Si Si Si O Si O O O O Si O O Si Si Si O Si Si O O O O O O Hf O Hf Hf O O O O Hf Hf O Hf O O O O O O Hf Hf O O Hf Hf O O Hf O O Hf Hf O O O O Hf Hf O O Hf O O Hf O O O O O Hf O O Hf O Hf O Hf O O O O Hf O O O Hf O O O O Hf Sm O Sm Gd O O Gd O O O", "tags": "0111010000010110100011110101010100000000111101111010001110010101110110011122112221212211122212112211221222211112112111221212121112222212112211211111111111", "positions_angstrom": [[0.079, 10.281, 7.74], [6.412, 6.066, 13.507], [6.843, 6.566, 10.346], [1.178, 3.396, 9.832], [1.404, 2.57, 7.536], [6.378, 3.741, 8.979], [5.028, 10.358, 7.105], [2.867, 2.865, 5.426], [10.083, 4.404, 7.76], [9.795, 4.608, 6.149], [2.537, 8.238, 8.509], [6.147, 7.468, 14.357], [1.362, 2.436, 5.915], [6.561, 10.349, 10.997], [3.133, 7.864, 14.464], [9.0, 10.304, 5.581], [8.433, 6.827, 10.122], [5.268, 10.115, 8.684], [1.043, 3.939, 8.336], [8.203, 4.44, 5.797], [8.58, 9.236, 9.308], [4.554, 0.606, 12.945], [0.559, 2.4, 12.131], [0.3, 8.439, 10.238], [4.459, 1.349, 6.801], [10.321, 0.067, 12.717], [0.972, 0.906, 5.524], [4.05, 9.658, 10.776], [0.024, 10.211, 6.103], [2.495, 4.289, 11.76], [4.045, 9.175, 6.572], [3.423, 0.139, 11.886], [6.815, 3.069, 7.58], [0.403, 8.743, 5.582], [2.076, 5.134, 7.941], [9.358, 0.05, 8.793], [3.682, 5.298, 8.163], [0.218, 3.483, 5.388], [10.279, 6.094, 5.699], [7.656, 1.917, 5.462], [2.685, 5.737, 10.982], [8.904, 8.518, 11.982], [4.12, 4.103, 18.8], [2.818, 1.569, 11.242], [0.621, 7.326, 6.322], [3.845, 5.442, 9.802], [7.729, 5.471, 14.268], [5.546, 9.485, 10.146], [5.95, 7.875, 10.004], [2.228, 7.192, 6.111], [9.893, 9.055, 13.168], [4.264, 2.882, 6.272], [7.805, 0.562, 6.326], [8.265, 0.832, 7.871], [9.863, 1.29, 11.728], [5.961, 2.848, 10.157], [6.585, 5.303, 9.245], [6.435, 10.212, 6.322], [4.238, 3.925, 7.53], [2.284, 8.091, 13.108], [4.31, 6.599, 7.41], [1.425, 6.241, 10.077], [3.308, 7.849, 7.12], [1.82, 2.879, 11.229], [1.181, 7.59, 9.184], [9.908, 0.865, 10.116], [7.058, 3.302, 6.01], [9.18, 8.239, 10.43], [2.88, 6.945, 12.049], [5.545, 3.432, 5.393], [0.199, 7.421, 7.906], [8.459, 1.9, 12.095], [4.671, 7.299, 19.014], [0.597, 3.74, 17.012], [4.186, 3.804, 21.086], [0.304, 3.806, 22.561], [2.602, 4.282, 17.439], [10.309, 5.486, 18.333], [5.601, 5.558, 20.603], [3.071, 5.553, 20.798], [2.745, 0.302, 22.609], [6.575, 6.127, 11.881], [6.849, 2.052, 22.187], [5.579, 5.464, 18.36], [8.323, 5.554, 20.799], [6.85, 9.052, 22.187], [0.081, 1.084, 16.611], [9.064, 8.913, 17.061], [6.324, 4.612, 16.424], [7.995, 7.302, 22.61], [5.554, 3.806, 22.558], [5.598, 2.056, 20.601], [4.851, 3.97, 15.264], [1.6, 9.051, 22.188], [2.401, 9.648, 12.63], [1.714, 9.475, 17.834], [1.6, 5.552, 22.189], [4.187, 7.304, 21.088], [5.033, 5.269, 13.804], [9.626, 3.731, 19.028], [1.6, 2.053, 22.187], [0.304, 0.306, 22.56], [2.197, 2.145, 18.143], [9.437, 3.803, 21.087], [9.436, 7.305, 21.087], [0.303, 7.308, 22.563], [0.349, 2.057, 20.603], [1.665, 5.901, 18.004], [9.694, 0.388, 18.988], [4.607, 7.512, 15.743], [2.969, 0.383, 17.406], [3.072, 9.052, 20.799], [9.095, 5.671, 16.691], [8.281, 4.046, 15.821], [7.995, 0.302, 22.609], [9.47, 2.964, 14.756], [4.949, 0.811, 14.982], [6.748, 3.942, 18.874], [2.745, 7.3, 22.611], [3.072, 2.055, 20.797], [6.937, 0.117, 18.149], [8.322, 9.054, 20.798], [10.42, 9.098, 18.46], [2.746, 3.802, 22.612], [6.322, 7.499, 17.122], [9.436, 0.304, 21.085], [4.366, 0.215, 18.918], [6.274, 2.097, 18.317], [6.591, 10.366, 15.171], [4.185, 0.304, 21.086], [5.553, 0.308, 22.559], [0.351, 5.558, 20.604], [8.322, 2.054, 20.797], [5.553, 7.307, 22.562], [5.612, 9.092, 18.434], [0.35, 9.057, 20.603], [2.867, 3.668, 15.511], [2.885, 0.808, 15.45], [6.85, 5.552, 22.188], [5.6, 9.056, 20.604], [9.691, 7.275, 19.006], [4.416, 9.328, 16.688], [7.996, 3.802, 22.611], [0.181, 2.118, 18.362], [8.424, 0.336, 16.228], [4.101, 5.734, 16.636], [8.096, 7.479, 15.719], [6.403, 1.706, 12.004], [5.724, 2.528, 14.178], [0.664, 8.002, 13.294], [0.982, 2.366, 15.137], [4.96, 2.03, 16.744], [7.862, 2.383, 17.0], [9.08, 9.083, 14.53]]}, "structure_after_r2SCAN": {"cell_angstrom": [10.5, 10.5, 28.0], "elements": "O Si Si O O Si Si O O Si O O Si O O O O O Si O O O O O O O O O Si O O Si O O O Si Si O O O Si O O O Si O O Si O O Si Si Si O Si O O O O Si O O Si Si Si O Si Si O O O O O O Hf O Hf Hf O O O O Hf Hf O Hf O O O O O O Hf Hf O O Hf Hf O O Hf O O Hf Hf O O O O Hf Hf O O Hf O O Hf O O O O O Hf O O Hf O Hf O Hf O O O O Hf O O O Hf O O O O Hf Sm O Sm Gd O O Gd O O O", "tags": "0111010000010110100011110101010100000000111101111010001110010101110110011122112221212211122212112211221222211112112111221212121112222212112211211111111111", "positions_angstrom": [[0.079, 10.281, 7.74], [6.208, 5.767, 13.332], [6.774, 6.546, 10.251], [1.112, 3.385, 9.825], [1.404, 2.57, 7.536], [6.303, 3.729, 8.95], [5.028, 10.358, 7.105], [2.867, 2.865, 5.426], [10.083, 4.404, 7.76], [9.795, 4.608, 6.149], [2.537, 8.238, 8.509], [5.729, 7.094, 14.214], [1.362, 2.436, 5.915], [6.495, 10.323, 11.037], [2.879, 7.85, 14.398], [9.0, 10.304, 5.581], [8.37, 6.792, 10.005], [5.268, 10.115, 8.684], [1.043, 3.939, 8.336], [8.203, 4.44, 5.797], [8.559, 9.229, 9.24], [4.398, 0.537, 12.926], [0.49, 2.406, 12.131], [0.252, 8.413, 10.214], [4.459, 1.349, 6.801], [10.171, 0.091, 12.644], [0.972, 0.906, 5.524], [3.982, 9.632, 10.718], [0.024, 10.211, 6.103], [2.438, 4.266, 11.73], [4.045, 9.175, 6.572], [3.315, 0.095, 11.821], [6.815, 3.069, 7.58], [0.403, 8.743, 5.582], [2.076, 5.134, 7.941], [9.358, 0.05, 8.793], [3.682, 5.298, 8.163], [0.218, 3.483, 5.388], [10.279, 6.094, 5.699], [7.656, 1.917, 5.462], [2.646, 5.709, 10.966], [8.777, 8.509, 11.863], [3.818, 4.085, 18.571], [2.723, 1.537, 11.195], [0.621, 7.326, 6.322], [3.82, 5.435, 9.8], [7.583, 5.283, 14.061], [5.504, 9.473, 10.146], [5.906, 7.874, 9.94], [2.228, 7.192, 6.111], [9.753, 9.057, 13.046], [4.264, 2.882, 6.272], [7.805, 0.562, 6.326], [8.265, 0.832, 7.871], [9.774, 1.329, 11.66], [5.831, 2.848, 10.115], [6.5, 5.298, 9.141], [6.435, 10.212, 6.322], [4.238, 3.925, 7.53], [2.114, 8.073, 13.014], [4.31, 6.599, 7.41], [1.392, 6.215, 10.046], [3.308, 7.849, 7.12], [1.759, 2.863, 11.214], [1.176, 7.585, 9.183], [9.933, 0.867, 10.076], [7.058, 3.302, 6.01], [9.122, 8.191, 10.34], [2.799, 6.934, 12.008], [5.545, 3.432, 5.393], [0.199, 7.421, 7.906], [8.371, 2.005, 11.872], [4.275, 7.331, 18.751], [0.269, 3.651, 16.674], [3.813, 3.847, 20.828], [-0.069, 3.85, 22.302], [2.313, 4.159, 17.188], [10.051, 5.537, 18.127], [5.228, 5.602, 20.345], [2.698, 5.597, 20.54], [2.373, 0.346, 22.35], [6.472, 6.057, 11.744], [6.476, 2.096, 21.928], [5.246, 5.496, 18.18], [7.95, 5.597, 20.54], [6.477, 9.095, 21.928], [0.093, 0.883, 16.488], [8.701, 8.971, 16.884], [6.153, 4.542, 16.2], [7.622, 7.345, 22.352], [5.182, 3.85, 22.3], [5.226, 2.1, 20.343], [4.703, 3.742, 15.142], [1.228, 9.094, 21.93], [2.234, 9.607, 12.475], [1.407, 9.219, 17.618], [1.227, 5.596, 21.93], [3.814, 7.347, 20.829], [4.997, 4.71, 13.424], [9.354, 3.798, 18.784], [1.227, 2.096, 21.928], [-0.069, 0.35, 22.301], [1.867, 2.148, 17.95], [9.064, 3.847, 20.828], [9.063, 7.348, 20.828], [-0.069, 7.351, 22.304], [-0.024, 2.1, 20.344], [1.413, 5.782, 17.758], [9.372, 0.438, 18.744], [4.332, 7.443, 15.665], [2.456, 0.279, 17.179], [2.7, 9.096, 20.54], [8.87, 5.655, 16.474], [8.102, 3.969, 15.698], [7.623, 0.345, 22.351], [9.054, 2.54, 14.712], [4.736, 0.58, 14.976], [6.453, 4.033, 18.704], [2.372, 7.344, 22.353], [2.699, 2.098, 20.539], [6.531, 0.174, 18.051], [7.949, 9.097, 20.54], [10.081, 9.129, 18.232], [2.373, 3.846, 22.354], [5.981, 7.483, 16.98], [9.063, 0.348, 20.827], [3.862, 0.161, 18.687], [6.03, 2.166, 18.204], [6.309, 9.971, 15.089], [3.812, 0.347, 20.827], [5.181, 0.351, 22.301], [-0.022, 5.601, 20.346], [7.949, 2.098, 20.538], [5.18, 7.35, 22.304], [5.225, 9.166, 18.238], [-0.022, 9.1, 20.344], [2.676, 3.556, 15.288], [2.65, 0.749, 15.249], [6.478, 5.596, 21.93], [5.228, 9.1, 20.345], [9.376, 7.304, 18.755], [4.081, 9.38, 16.469], [7.623, 3.846, 22.352], [-0.153, 2.145, 18.141], [8.197, 0.428, 15.923], [3.88, 5.615, 16.39], [7.781, 7.487, 15.515], [6.278, 1.737, 12.025], [5.738, 2.245, 14.246], [0.495, 7.983, 13.158], [0.768, 2.235, 14.887], [4.769, 2.007, 16.587], [7.718, 2.41, 17.017], [8.916, 9.114, 14.374]]}, "notes_on_the_results": {"known_limit": "Where our DFT code holds a lanthanide's 4f shell in the core, it uses pslibrary's PAW files with an added f projector. That projector was set by agreement with VASP, so a repeat in VASP isn't wholly independent. "}, "run_times": ["melt and quench of 2 cells with the learned potential PET-MAD, 64 runs (154 atoms): 2,703 to 4,880 s each on 4 vCPUs (AMD EPYC).", "r²SCAN relaxation in VASP, 128 runs (154 atoms): 825 to 3,685 s each on 16 vCPUs (AMD EPYC, Intel Xeon).", "HSE06 single point in VASP, 4 runs (154 atoms): 1,452 to 1,565 s each on 16 vCPUs (AMD EPYC)."]}